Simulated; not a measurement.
{"formula": "FeO", "space_group": "P2_1/m", "property": "the elastic constants, and the bulk, shear and Young's moduli", "method": {"name": "small strains, starting from the crystal as relaxed in revPBE+D3", "program": "our DFT code", "run_in": "revPBE+D3", "as_run": ["Our DFT code strained the relaxed crystal, in revPBE+D3."], "in_general": "The cell is strained slightly along each independent direction, its atoms are relaxed, and the elastic constants are read from the stresses, in the ground state's own method and magnetic order. The moduli are Hill's means for a dense polycrystal at 0 K. They say how a perfect crystal gives at first, and nothing of when it yields or breaks. Our DFT code, VASP or ABINIT gives the forces and stresses, and our own scripts fit the constants to them. Outside our DFT code they also relax the atoms, and they correct VASP's stress for its cutoff.", "caveats": ["The ground state's runs didn't search the filling of the open d or f shell, so a state of lower energy, perhaps with a gap, may have been missed.", "Real wüstite lacks some of its Fe. This is ideal FeO, starting from the slightly rhombohedral cell that was measured at 10 K."]}, "notes": ["Our DFT code strained the relaxed crystal, in revPBE+D3."], "caution": "Some of these results are doubtful; see the notes after them.", "structure": {"cell": {"a": 3.022, "b": 2.933, "c": 4.367, "beta": 96.24}, "sites": [["Fe", "2e", 0.2007, 0.25, 0.2142], ["O", "2e", 0.2842, 0.25, 0.7237]], "relaxed_in": "revPBE+D3", "starting_structure": "a measured one from the Crystallography Open Database"}, "values": {"bulk_modulus_in_GPa": null, "shear_modulus_in_GPa": null, "Young's_modulus_in_GPa": null}, "notes_on_the_results": {"notes": ["Stiffness: no reliable result. A strained cell lies 1.0 meV per atom lower than it would if its stress were linear in the strain, so the stresses give no reliable elastic constants. That can happen where a strain lets an open shell's orbitals or spins settle into another state, or where the crystal is near an instability.", "A linear fit to the stresses all the same gives, in GPa, C₁₁ = 276, C₁₂ = 136, C₁₃ = 130, C₂₂ = 258, C₂₃ = 105, C₃₃ = 271, C₄₄ = −46.4, C₅₅ = 63.5, C₆₆ = 48.3, C₁₅ = −5.0, C₂₅ = −23.4, C₃₅ = −6.0, C₄₆ = 51.9 (atoms relaxed under strains of about 2%, x along a and y in the plane of a and b). By those the crystal would be mechanically unstable. These numbers may be far off, and don't count as results."]}, "run_times": {"this_calculation": ["Our DFT code, revPBE+D3 relaxation in a fixed cell for the elastic constants, 9 runs (8 atoms, 4,048 k-points, spin-polarised): from 92 s (3 steps) to 8.4 min (7 steps) on 16 vCPUs, summing to 42 min.", "Our DFT code, revPBE+D3 single point for the elastic constants (8 atoms, 4,048 k-points, spin-polarised): 43 s on 16 vCPUs (Intel Xeon).", "Together these used 11 vCPU-hours."]}}